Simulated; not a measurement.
{"subject": "Diffusion of one Cu adatom on Cu(111) with Sn in a quarter of its top layer", "series": ["Adatoms on Cu(111) with Sn in a quarter of its top layer, in which the adatom changes", "Cu adatoms on Cu(111), with a solute in a quarter of its top layer, in which the solute changes"], "substrate": "The cell has Cu₆₀Sn₄ and one adatom, in 10.07 × 10.07 Å at 60°, and is 21.7 Å high. It was cut from the fcc crystal (a = 3.561 Å in r²SCAN+rVV10), with close-packed rows along x, and its lowest 32 atoms are held. The added element's arrangement is a chosen model, p(2×2), and wasn't compared with others, such as mixed, clustered or misfitted ones. The clean slab was relaxed in each semilocal method, also from one random shake, which found nothing lower by over 0.02 eV. No other reconstruction was tried, whatever the real face does.", "method": {"r²SCAN+rVV10": "Plane-wave PAW in the DFT code, with a cutoff of 450 eV (the middle of a smooth one), 3 × 3 k-points centred on Γ, Gaussian smearing of 0.15 eV extrapolated to zero, and a dipole correction. Sites and saddles were run without spin, unless a test of each found a lower magnetic state. Each site and saddle is converged to 0.03 eV/Å on DFT's own forces, and each saddle's DFT curvature along its path is negative or nearly zero, unless a doubt says otherwise. Forces had an SCF tolerance of 1e-6 eV an atom, which is looser than the default. Each energy had the default, and the program's search for lower electronic states.", "PBEsol": "Converged in the same way at its own lattice constant (+0.1%), with a cutoff of 420 eV. Its points began at r²SCAN+rVV10's, and it had no search of its own for other sites or paths.", "RPBE": "Converged in the same way at its own lattice constant (+3.2%), with a cutoff of 420 eV. Its points began at r²SCAN+rVV10's, and it had no search of its own for other sites or paths.", "search": "The learned potential PET-MAD-S v1.6.0, corrected to this case's 20 r²SCAN+rVV10 points, proposed the structures. From 10 unlike places it found 2 sites and traced 1 path between sites, and 5 exchanges with one surface atom, of which DFT followed the lowest if it came within about 0.6 eV of the hops. Every energy here is DFT's, but which sites a saddle joins, and the stability of each point in other directions, rest on that corrected potential.", "left_out": "The energies have no zero-point or thermal part, and no spin–orbit coupling. The cell is neutral, and the surface has no defects but those named."}, "known_errors": ["No measurement on a strained, capped, alloyed or partly covered metal was compared. Against 87 measured barriers on flat faces, mostly of metals, r²SCAN+rVV10's median error is 26% (0.08 eV), more often too high than too low, which misses our mark of 20%. Between cases that share an adatom or a substrate and differ by over 0.1 eV, it has the right order in 169 of 186 pairs, with a mean error of 47% of the mean difference. The measurements have errors too, and those of different laboratories sometimes differ severalfold. On the 67 that all three have, the median errors are 25% in r²SCAN+rVV10, 26% in PBEsol and 19% in RPBE.", "Against 26 measured adsorption energies of metal atoms, nearly all on metals, r²SCAN+rVV10's median error is 26% (0.53 eV; always guessing the measured median gives 15%), and it binds too strongly in 21. That misses our mark of 10%.", "A harder search from other starts, begun on another potential, was made for 24 random cases of this sort. It changed none of 31 barriers by over 0.03 eV, and 2 more had a value in only one of the searches. Rearranged structures are only met by chance, and it met one over 0.1 eV below the usual search's lowest in 1 of those cases. In one its lowest site was 1.6 eV (20%) higher.", "In 15 random cases on flat metals, two more layers with a finer k-mesh and more vacuum changed barriers by a mean of 0.01 eV (2% of their mean size) and at most 0.03 eV, and adsorption energies by a mean of 0.04 eV (1% or less of their mean size) and at most 0.14 eV. In 1 case the larger cell gave no barrier. In one more the two cells' lowest sites were unlike structures, 2.8 eV apart.", "In 11 random cases on flat metals, a wider cell changed barriers by a mean of 0.01 eV (3% of their mean size) and at most 0.07 eV, and adsorption energies by a mean of 0.04 eV (1% of their mean size) and at most 0.11 eV. In one more the two cells' lowest sites were unlike structures, 1.1 eV apart."], "meanings": "An adsorption energy is from the clean slab and the free atom, and is negative where the atom binds. A barrier for hopping is the highest saddle on the lowest route that was found from the adatom's lowest site to a copy of it, less that site's energy. A structure counts as rearranged, and not as a site, if an atom of the slab has left its place, or if the adatom lies over 2 Å below where it would touch the slab from above (by covalent radii). In an exchange the adatom takes a surface atom's place, and that atom becomes the adatom. Its barrier also counts from the lowest site.", "energies_eV": {"barrier for hopping, in the easiest direction": {"r²SCAN+rVV10": 0.407, "PBEsol": 0.425, "RPBE": 0.337}, "barrier for exchange with a surface atom": {"r²SCAN+rVV10": 0.983, "PBEsol": 0.981, "RPBE": 0.82}, "adsorption energy": {"r²SCAN+rVV10": -3.149, "PBEsol": -3.101, "RPBE": -2.25}}, "agreement_between_methods": ["The barrier for hopping spans 0.088 eV among these 3 methods, or 23% of their mean size.", "The adsorption energy spans 0.899 eV among these 3 methods, or 32% of their mean size.", "Of the easiest hop and exchange, the easiest hop is lower in r²SCAN+rVV10, PBEsol and RPBE.", "They agree on the sign of each energy that more than one of them gives."], "rates_per_second": {"about": "At 25, 100, 250 and 400 °C, for crossing one copy of that saddle from the site that its barrier counts from, by transition-state theory with no tunnelling or recrossing. Every method takes r²SCAN+rVV10's prefactors, which treat the adatom alone, on a held slab, as a quantum harmonic oscillator. The prefactors haven't been checked against measurements, and an error of 0.1 eV in a barrier changes a rate 49-fold at 25 °C and 5.6-fold at 400 °C.", "hopping, in the easiest direction": {"prefactor": "2.8e12, 2.8e12, 2.8e12, 2.8e12 (from vibrations of 2.7, 2.7 and 5.7 THz at the site, and 2.5 and 6.0 THz across the saddle)", "r²SCAN+rVV10": "3.7e5, 8.9e6, 3.3e8, 2.5e9", "PBEsol": "1.8e5, 5.1e6, 2.2e8, 1.8e9", "RPBE": "5.6e6, 7.8e7, 1.6e9, 8.4e9", "fastest_over_slowest": "31, 15, 7, 4.6"}, "exchange with a surface atom": {"prefactor": "2.8e12, 2.8e12, 2.8e12, 2.8e12 (assumed to be that for hopping in the easiest direction, so these rates may be tenfold off or more)", "r²SCAN+rVV10": "6.8e-5, 1.5e-1, 9.5e2, 1.2e5", "PBEsol": "7.3e-5, 1.6e-1, 9.9e2, 1.3e5", "RPBE": "3.9e-2, 2.3e1, 3.5e4, 2.0e6", "fastest_over_slowest": "5.7e2, 1.6e2, 37, 17"}}, "routes_in_r²SCAN+rVV10": {"barrier for hopping, in the easiest direction": "Routes of this height span the whole plane. On the corrected potential one of them has 2 moves, of 2.9 and 2.9 Å, and advances by (5.0, 0.0) Å.", "barrier for exchange with a surface atom": "On the corrected potential the Cu atom that is pushed out ends 2.9 Å from where the adatom was."}, "sites_and_saddles_in_r²SCAN+rVV10": {"lowest site": {"place": "an fcc hollow (above no atom of the second layer)", "nearest_neighbours_A": "3 Cu at 2.36", "height_over_the_clean_slab's_outermost_atom_A": 1.09, "most_displaced_atom_of_the_slab": "Sn, by 0.11 Å", "adatom's_Bader_charge_e": 0.05, "adatom's_Hirshfeld_moment_muB": 0.0, "change_in_the_work_function_eV": -0.29, "atoms_around_the_adatom_A": "Cu 0.00 0.00 0.00; Cu 1.30 -0.75 -1.82; Cu 0.00 1.50 -1.82; Cu -1.30 -0.75 -1.82; Sn 2.50 1.44 -0.99; Sn 0.00 -2.89 -0.99; Sn -2.51 1.44 -1.00; Cu 1.27 0.73 -3.81; Cu 0.00 -1.47 -3.81; Cu -1.28 0.73 -3.81"}, "saddle of the hop": {"energy_over_the_lowest_site_eV": 0.407, "place": "the site atop an atom", "nearest_neighbours_A": "1 Cu at 2.22, 1 Sn at 2.72, 1 Sn at 2.73", "height_over_the_clean_slab's_outermost_atom_A": 1.28, "most_displaced_atom_of_the_slab": "Cu, by 0.27 Å", "adatom's_Bader_charge_e": 0.08, "adatom's_Hirshfeld_moment_muB": 0.0, "change_in_the_work_function_eV": -0.29, "adatom's_rough_share_of_the_motion_along_the_path": 0.94, "atoms_around_the_adatom_A": "Cu 0.00 0.00 0.00; Cu 0.00 0.01 -2.22; Sn 2.51 0.01 -1.06; Sn -2.51 0.01 -1.06; Cu 1.26 -2.14 -1.92; Cu -1.26 -2.14 -1.92; Cu 1.25 2.16 -1.92; Cu -1.26 2.16 -1.92"}, "saddle of the exchange": {"energy_over_the_lowest_site_eV": 0.983, "nearest_neighbours_A": "1 Cu at 2.31, 2 Cu at 2.35, 2 Sn at 2.78", "height_over_the_clean_slab's_outermost_atom_A": 0.87, "most_displaced_atom_of_the_slab": "Cu, by 1.90 Å, with its neighbours 1 Cu at 2.31, 2 Cu at 2.36, 2 Sn at 2.76 Å", "adatom's_Bader_charge_e": -0.01, "adatom's_Hirshfeld_moment_muB": 0.0, "change_in_the_work_function_eV": -0.21, "adatom's_rough_share_of_the_motion_along_the_path": 0.46, "atoms_around_the_adatom_A": "Cu 0.00 0.00 0.00; Cu -2.00 -1.15 0.00; Cu 0.30 1.65 -1.64; Cu 1.58 -0.57 -1.64; Sn 0.16 -2.63 -0.89; Sn -2.20 1.45 -0.89; Sn 2.77 1.60 -0.80; Cu 0.21 -1.33 -3.54; Cu -1.04 0.84 -3.54; Cu -2.33 -2.83 -1.62; Cu -3.62 -0.60 -1.63; Cu 1.50 0.86 -3.62; Cu -1.05 3.75 -1.52; Cu 2.73 -2.78 -1.52"}, "other site 1": {"energy_over_the_lowest_site_eV": 0.007, "place": "an hcp hollow (above an atom of the second layer)", "nearest_neighbours_A": "1 Cu at 2.36, 2 Cu at 2.37", "height_over_the_clean_slab's_outermost_atom_A": 1.11, "most_displaced_atom_of_the_slab": "Sn, by 0.09 Å", "adatom's_Bader_charge_e": 0.06, "adatom's_Hirshfeld_moment_muB": 0.0, "change_in_the_work_function_eV": -0.29, "atoms_around_the_adatom_A": "Cu 0.00 0.00 0.00; Cu 1.29 0.75 -1.83; Cu -1.30 0.75 -1.83; Cu 0.00 -1.50 -1.83; Sn 2.50 -1.45 -1.02; Sn 0.00 2.89 -1.02; Sn -2.51 -1.45 -1.02; Cu 0.00 0.00 -3.85"}}, "clean_surface": {"work_function_eV": {"r²SCAN+rVV10": 4.6, "PBEsol": 4.52, "RPBE": 4.28}}, "free_atom": {"moment_muB": {"r²SCAN+rVV10": 1.0, "PBEsol": 1.0, "RPBE": 1.0}}, "run_times": ["r²SCAN+rVV10 relaxation of a bulk metal in the DFT code (1 atoms): 8 s on 8 vCPUs (AMD EPYC).", "r²SCAN+rVV10 relaxation of a clean slab (64 atoms): 267 s on 16 vCPUs (AMD EPYC).", "search for sites and paths on the learned potential PET-MAD-S v1.6.0 (65 atoms): 375 s on 8 vCPUs (AMD EPYC).", "r²SCAN+rVV10 single points that steer the search in the DFT code, 4 runs (65 atoms): 52 to 129 s each on 16 vCPUs (AMD EPYC).", "search for sites and paths on the learned potential PET-MAD-S v1.6.0, corrected to the DFT points so far, 5 runs (65 atoms): 211 to 619 s each on 8 vCPUs (AMD EPYC).", "r²SCAN+rVV10 points that settle a minimum, and its search for lower states, in the DFT code, 2 runs (65 atoms): 268 to 358 s each on 16 vCPUs (AMD EPYC).", "r²SCAN+rVV10 points that settle a saddle, and its search for lower states, in the DFT code, 2 runs (65 atoms): 330 to 339 s each on 16 vCPUs (AMD EPYC).", "r²SCAN+rVV10 single point of a clean slab, with the search for lower states, in the DFT code (64 atoms): 237 s on 16 vCPUs (AMD EPYC).", "r²SCAN+rVV10 states of a free atom in the DFT code (1 atoms): 31 s on 8 vCPUs (AMD EPYC).", "r²SCAN+rVV10 single points for the adatom's vibrations in the DFT code, 2 runs (65 atoms): 158 to 168 s each on 16 vCPUs (AMD EPYC).", "PBEsol relaxation of a bulk metal in the DFT code (1 atoms): 7 s on 8 vCPUs (AMD EPYC).", "PBEsol relaxation of a clean slab, 2 runs (64 atoms): 16 to 170 s each on 16 vCPUs (AMD EPYC).", "PBEsol single point of a clean slab, with the search for lower states, in the DFT code (64 atoms): 153 s on 16 vCPUs (AMD EPYC).", "PBEsol states of a free atom in the DFT code (1 atoms): 11 s on 8 vCPUs (AMD EPYC).", "PBEsol points that settle a minimum, and its search for lower states, in the DFT code, 2 runs (65 atoms): 136 to 142 s each on 16 vCPUs (AMD EPYC).", "PBEsol points that settle a saddle, and its search for lower states, in the DFT code, 2 runs (65 atoms): 154 to 160 s each on 16 vCPUs (AMD EPYC).", "RPBE relaxation of a bulk metal in the DFT code (1 atoms): 6 s on 8 vCPUs (AMD EPYC).", "RPBE relaxation of a clean slab, 2 runs (64 atoms): 17 to 249 s each on 16 vCPUs (AMD EPYC, Intel Xeon).", "RPBE single point of a clean slab, with the search for lower states, in the DFT code (64 atoms): 144 s on 16 vCPUs (AMD EPYC).", "RPBE states of a free atom in the DFT code (1 atoms): 11 s on 8 vCPUs (AMD EPYC).", "RPBE points that settle a minimum, and its search for lower states, in the DFT code, 2 runs (65 atoms): 148 to 170 s each on 16 vCPUs (AMD EPYC).", "RPBE points that settle a saddle, and its search for lower states, in the DFT code, 2 runs (65 atoms): 188 to 234 s each on 16 vCPUs (AMD EPYC)."]}